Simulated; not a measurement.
{"formula": "Na2LiCeF8", "space_group": "P2/m", "property": "band gap", "method": {"name": "HSE06, without phonons or spin–orbit coupling", "program": "dft", "known_error": "We have no test on such magnets, and in our tests on 44 magnetic insulators of 3d metals HSE06 missed the measured gap by 0.7 eV on average."}, "notes": ["Whether the gap is direct is judged in the zone of the magnetic cell, which is twice as large as the crystal's primitive cell and folds its bands.", "The remaining notes are on the crystal's structure and ground state.", "r²SCAN can choose the wrong magnetic order, or give one to a crystal that really has none."], "caution": "The crystal's structure or ground state is in some doubt; see the notes after the results.", "structure": {"cell": {"a": 5.461, "b": 3.956, "c": 7.368, "beta": 101.9}, "sites": [["Na", "2m", 0.4355, 0, 0.2465], ["Li", "1b", 0, 0.5, 0], ["Ce", "1f", 0, 0.5, 0.5], ["F", "2m", 0.1609, 0, 0.9627], ["F", "2m", 0.2287, 0, 0.4927], ["F", "2n", 0.1739, 0.5, 0.252], ["F", "2n", 0.3207, 0.5, 0.7292]], "relaxed_in": "r²SCAN", "starting_structure": "a calculated one from the Alexandria database"}, "values": {"band_gap_eV": 4.33, "gap_type": "direct", "least_direct_gap_eV": 4.33, "sizes_of_the_largest_moments_within_atomic_spheres_μB": {"F": 0.48}}, "ground_state": {"method": "r²SCAN", "program": "dft", "energy_above_hull_meV_per_atom": 56, "band_gap_eV": 2.46, "magnetic_order": "antiferromagnetic", "kind_of_order_is_decided_in_this_method": false}, "notes_on_the_results": {"notes": ["The remaining notes are on the crystal's structure and ground state.", "The crystal's relaxation began in space group P-1 with 12 atoms in the primitive cell, and ended within 0.03 Å of the higher symmetry of space group P2/m.", "The magnetic order is undecided, since the lowest states are too close to rank with confidence.", "The gap depends on the order: in r²SCAN and on the same k-points, another state, with a net moment of 1.0 μB per formula unit, has a gap that is 0.20 eV narrower."]}, "run_times": {"this_property": ["HSE06 single point with band energies (24 atoms, 3×3×3 k-mesh, bands at 7 k-points, spin-polarised): 7.5 min on 16 vCPUs (Intel Xeon)."]}}